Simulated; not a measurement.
{"formula": "SrFe2As2", "space_group": "I4/mmm", "property": "magnetic ground state among collinear orders", "method": {"name": "r²SCAN", "program": "dft", "known_error": "On metals of V to Ni other than oxides and halides in our tests, it told rightly whether a magnet has a net moment or is an antiferromagnet in 82 of 96, made strong magnets' net moments 14% too large on average, and gave moments to 13 of 22 that have no magnetic order."}, "notes": ["The moments are spins alone, and a site's is that within a sphere whose radius is about 0.4 of its atom's shortest bond.", "In square sheets of Fe in tetrahedra, r²SCAN gives moments that are too large, and often a gap. Real crystals with such sheets are mostly metals, with smaller moments or, as in FeSe and LiFeAs, no magnetic order.", "r²SCAN can give a metal moments that are too large, or that the real one lacks, and can choose the wrong order."], "caution": "Some of these results are doubtful; see the notes after them.", "structure": {"cell": {"a": 3.972, "c": 12.664}, "sites": [["Sr", "2a", 0, 0, 0], ["Fe", "4d", 0, 0.5, 0.25], ["As", "4e", 0, 0, 0.3611]], "relaxed_in": "r²SCAN", "starting_structure": "a measured one from the Crystallography Open Database"}, "values": {"magnetic_order": "antiferromagnetic", "kind_of_order_is_decided_in_this_method": true, "net_moment_μB_per_formula_unit": 0.0, "site_moments_μB": {"Fe": [2.86, -2.86]}, "list_of_orders": [{"order": "the ground state's order (spins opposed in half of the Fe–Fe pairs at 2.75 Å, all at 3.88 Å and all at 6.48 Å)", "energy_meV_per_magnetic_atom": -170}, {"order": "spins opposed in half of the Fe–Fe pairs at 2.75 Å, all at 3.88 Å and half at 6.48 Å", "energy_meV_per_magnetic_atom": -164}, {"order": "spins opposed in half of the Fe–Fe pairs at 2.75 Å, all at 3.88 Å and none at 6.48 Å", "energy_meV_per_magnetic_atom": -159}, {"order": "spins opposed in half of the Fe–Fe pairs at 2.75 Å, half at 3.88 Å and half at 6.48 Å", "energy_meV_per_magnetic_atom": -80}, {"order": "parallel spins", "energy_meV_per_magnetic_atom": 0}, {"order": "spins opposed in all of the Fe–Fe pairs at 2.75 Å, none at 3.88 Å and none at 6.48 Å", "energy_meV_per_magnetic_atom": 64}]}, "measured": ["The measured magnetic order is antiferromagnetic, in a columnar pattern, with a slight orthorhombic distortion, at 1.5 K, by neutron diffraction, on a powder (Kaneko et al., arXiv:0807.2608, 2008).", "The measured ordered moment of its Fe atoms is 1.01 μB, in the slightly orthorhombic phase below 205 K, at 1.5 K, by neutron diffraction, on a powder (Kaneko et al., arXiv:0807.2608, 2008).", "A real order can be non-collinear, or repeat over a longer distance than any of the few arrangements that are calculated.", "An ordered moment that is measured by neutrons includes the orbital part, and in an antiferromagnet is lowered by zero-point fluctuations of the spins, while a calculated one is the spin within a sphere."], "ground_state": {"method": "r²SCAN", "program": "dft", "energy_above_hull_meV_per_atom": 0}, "notes_on_the_results": {"notes": ["By their coarse meshes of k-points, the list's energies can be several meV off.", "Spins are opposed in half of the Fe–Fe pairs at 2.81 Å and in all at 3.97 Å.", "This is the lowest state found from ten collinear starts. The list's distances and energies, per Fe, are from rougher runs with fewer k-points, on the structure relaxed from parallel spins. With the two compared states relaxed and with the full k-points, this state lies 226 meV per Fe below parallel spins. The list leaves out further states, from −51 up.", "In its magnetic order, a distortion strains the crystal by up to 2.1%, which is averaged out in the structure that is given."]}}